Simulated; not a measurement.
{"material": "amorphous C₄₅N₂₃Si₁₇H₁₅ at 3.127 g/cm³", "nominal_atomic_percent": {"C": 45.0, "H": 15.0, "N": 23.0, "Si": 17.0}, "how_its_cells_were_made": "Learned potentials (NEPs) cooled 6 melts of about 112 atoms (starting temperature 4000 K) at 8.8 to 35 K/ps, at the stated density. Of several coolings of each, the amorphous one of lowest energy was annealed by the learned potential PET-MAD. The amorphous ones were 6 from NEP89. VASP, in r²SCAN+rVV10 without spin, then relaxed each glass's atoms at 0 K. Springs hindered gas molecules from forming while it was hot. The density is an input. So fast a quench leaves far more dangling bonds than a real film has, and the composition may really crystallise or unmix.", "caution": "Some of these results are doubtful; see the notes after them.", "cell": "Number 6 of 6. One cell's values scatter about the glass's.", "atoms_in_the_cell": {"C": 50, "H": 16, "N": 26, "Si": 19}, "structure": {"method": "A learned potential's quench, last relaxed in r²SCAN+rVV10 by our DFT code.", "cubic_cell_side_angstrom": 9.3, "positions_angstrom": {"C": [[1.26, 8.56, 4.42], [0.84, 8.67, 0.08], [4.81, 7.08, 6.16], [0.27, 5.31, 8.36], [9.13, 6.8, 1.49], [8.48, 3.32, 1.46], [6.65, 4.64, 0.41], [1.21, 7.36, 7.17], [9.0, 7.01, 3.73], [1.05, 8.67, 2.87], [5.91, 7.5, 2.78], [4.41, 7.67, 0.88], [5.56, 6.57, 3.9], [8.03, 6.05, 3.43], [3.64, 7.08, 6.95], [9.25, 0.51, 2.24], [0.35, 7.44, 2.56], [8.17, 7.34, 8.52], [5.53, 6.95, 0.23], [1.37, 5.51, 5.61], [6.71, 7.74, 8.94], [0.68, 8.68, 7.71], [0.41, 6.63, 6.04], [0.3, 7.49, 4.84], [2.24, 8.68, 0.74], [3.63, 8.04, 4.28], [5.97, 6.41, 6.54], [3.68, 8.76, 2.97], [7.7, 4.6, 1.4], [7.18, 6.57, 5.72], [3.58, 6.06, 8.04], [5.49, 5.54, 0.66], [4.87, 8.39, 2.1], [2.52, 6.34, 9.08], [2.34, 9.14, 2.22], [4.95, 5.96, 8.65], [5.86, 5.44, 7.58], [8.36, 5.91, 6.39], [2.53, 8.15, 5.09], [8.16, 5.8, 2.06], [0.17, 0.57, 0.7], [1.13, 6.53, 8.47], [9.09, 3.04, 2.81], [4.75, 7.4, 4.81], [6.87, 5.92, 4.4], [2.51, 7.61, 6.43], [8.24, 5.87, 7.9], [7.1, 4.89, 8.22], [0.14, 7.32, 0.13], [3.1, 7.52, 0.53]], "H": [[6.34, 7.78, 7.9], [0.59, 4.53, 7.68], [0.16, 4.89, 0.04], [3.84, 8.99, 8.13], [7.85, 2.49, 1.17], [3.98, 0.39, 3.42], [7.35, 7.63, 5.55], [6.64, 8.12, 3.32], [9.29, 3.3, 0.72], [2.08, 5.85, 4.88], [6.52, 7.02, 2.03], [1.92, 5.18, 6.49], [2.72, 0.19, 0.22], [4.84, 5.33, 1.5], [0.81, 1.43, 0.49], [8.52, 0.78, 0.23]], "N": [[8.5, 2.07, 7.4], [1.13, 0.48, 6.89], [6.22, 0.32, 6.7], [2.34, 5.19, 0.61], [1.26, 2.57, 5.52], [2.42, 3.0, 1.49], [0.5, 1.7, 2.94], [8.33, 4.49, 5.93], [8.54, 8.46, 7.62], [4.16, 0.57, 8.53], [3.84, 1.71, 6.18], [3.31, 2.22, 3.66], [6.37, 2.28, 8.39], [6.68, 9.1, 0.11], [8.35, 0.59, 5.18], [5.42, 1.91, 1.55], [5.79, 1.2, 4.09], [5.49, 3.9, 3.43], [7.8, 0.48, 2.52], [3.79, 4.3, 5.52], [0.72, 4.05, 3.22], [8.08, 2.96, 3.86], [4.19, 3.38, 8.59], [3.03, 5.52, 3.15], [6.31, 3.03, 5.89], [2.0, 2.68, 8.13]], "Si": [[5.66, 3.08, 0.31], [0.81, 2.09, 7.2], [6.25, 0.34, 1.67], [3.5, 1.9, 7.8], [4.95, 2.37, 3.12], [0.72, 0.83, 5.15], [0.4, 4.11, 4.93], [4.28, 4.55, 7.13], [3.01, 2.82, 5.19], [7.33, 3.3, 7.25], [5.84, 0.72, 8.3], [4.37, 5.11, 3.91], [5.49, 1.53, 5.74], [7.5, 1.31, 3.95], [7.91, 0.5, 6.8], [2.06, 4.61, 2.24], [2.63, 3.68, 0.02], [2.19, 1.7, 2.49], [6.88, 4.05, 4.58]]}}, "density": {"method": "It's an input.", "g_per_cm3": 3.13}, "pressure": {"method": "The static pressure at that density, in r²SCAN+rVV10 by our DFT code.", "known_error": "It was within 1.5 GPa of VASP's in 19 films. It depends on the quench, and isn't a prediction of a deposited film's stress.", "caution": "Some of these results are doubtful; see the notes after them.", "gpa": 18.2, "notes_on_the_results": {"caution": ["At this density the quenched network is strongly compressed, so the values below aren't those of a film that is free of stress."]}}, "thermal_conductivity": {"method": "Calculated by the harmonic theory of Allen and Feldman, in r²SCAN+rVV10 without spin, by our plane-wave PAW DFT code. That relaxed the cell's atoms again at its volume, to 0.003 eV/Å, and found its force constants by perturbation theory, at 500 eV and the k-point (¼, ¼, ¼). They were interpolated to 4×4×4 wavevectors. The long-ranged forces of the Born charges are left out in this cell, where the filled and empty levels at that k-point, which may be a defect's, lie within 0.5 eV, and the levels there are smeared by 0.05 eV. A mode's diffusivity sums its couplings to the others by the heat flux, and we gave that sum's delta function a Gaussian's standard deviation of 2.5 meV, which is four spacings of the lower half of the modes. The modes have Bose–Einstein statistics, and the structure is frozen at every temperature. Anharmonicity, the long free paths of sound waves, any electrons' heat and a film's interfaces are left out.", "known_error": "It failed its check, and can read far too low. For 17 films of silicon nitride, silicon and carbon at room temperature, it gave a median 0.7 of the measured value, and 0.4 to 1.0 for eight in ten. It told them apart no better than one constant does. Hydrogenated silicon came out at a third of the measured value, and a bulk diamond-like carbon at under a tenth. Three carbon films read 0.8 to 1.5 at room temperature, and 0.4 to 0.9 at 100 K.", "cautions": ["Some of these results are doubtful; see the notes after them."], "at_300_k_w_per_m_k": 1.47, "along_x_y_and_z_at_300_k_w_per_m_k": [1.65, 1.14, 1.61], "by_temperature_w_per_m_k": {"100 K": 0.432, "150 K": 0.755, "200 K": 1.04, "250 K": 1.28, "300 K": 1.47, "400 K": 1.74, "500 K": 1.92, "600 K": 2.04}, "notes_on_the_results": {"cautions": ["In this cell, halving or doubling the Gaussian changes the value at 100 K by 26%."]}}, "notes_on_the_results": {"caution": ["Some or all of this glass's cells have partly unmixed, into domains about as wide as a cell. So the values can depend on the cell's size, and needn't be a uniform glass's."]}, "run_times": ["r²SCAN+rVV10 relaxation, perturbation theory and Allen–Feldman sums in our DFT code (111 atoms): 385 s on 16 vCPUs (AMD EPYC)."]}